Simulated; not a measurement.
{"formula": "LaMn2Si3", "space_group": "Cmcm", "property": "orbital make-up of the electronic states", "method": {"name": "r²SCAN, with Löwdin's projections of the states", "program": "our DFT code", "known_error": "In our tests on 61 crystals, our DFT code and VASP agreed within 0.05 eV on a centre and 1 point on a share nine times in ten, but another choice of orbitals often changes a share by 10 to 60% of itself, and typically moves a centre by 0.1 eV, or by 0.3 for an early metal's d and 0.7 for a metal's p."}, "notes": ["Our DFT code projects the states on free atoms' orbitals, made orthogonal by Löwdin's method, and our own script averages over energy, so counts and shares are approximate.", "A shell's centre is the mean energy of the middle 80% of its filled states, over all its element's atoms, and its marks are the means around their 10% and 90% points. Its count includes its share of the bonds, so a formally empty shell has one too.", "Energies are from the Fermi level, and states are counted down to −12 eV, or −17 for La 5d and Si 3p. A shell may have gaps between its marks, so its centre is a mean and needn't be a level. Weight in a distant band can pull a mark far out, and the centre too.", "Densities of states are of both spins, and are converged to about 5%, except beside narrow peaks and in dips. Those at the Fermi level are averaged over about 0.1 eV, so beside a steep edge they take in its tail.", "The rest of the states lies in shells that aren't named, such as most elements' outer s, or in no orbital, as between the atoms. Most metals' empty p shells aren't projected on, so their neighbours' counts and shares take in part of that weight.", "The d shell of La is wide enough to take in part of the neighbours' states, so its weight in the filled states and at the Fermi level can be too high.", "The f shell of La is empty in the free atom, so its count is mixed in from other states, and its weight in the filled states and at the Fermi level depends much on the projection.", "The remaining notes are on the crystal's structure and ground state.", "r²SCAN can give a metal moments that are too large, or that the real one lacks, and can choose the wrong order."], "values": {"filled_shells": {"La 5d": {"electrons_per_atom": 2.4, "centre_eV": -2.87, "lower_mark_eV": -8.5, "upper_mark_eV": -0.6}, "La 4f": {"electrons_per_atom": 0.2, "centre_eV": -1.93, "lower_mark_eV": -5.8, "upper_mark_eV": -0.3}, "Mn 3d": {"electrons_per_atom": 6.0, "centre_eV": -2.29, "lower_mark_eV": -4.7, "upper_mark_eV": -0.7}, "Si 3p": {"electrons_per_atom": 2.8, "centre_eV": -4.04, "lower_mark_eV": -8.1, "upper_mark_eV": -1.3}}, "states_at_the_fermi_level_per_eV_per_atom": 0.33, "mean_states_per_eV_per_atom_in_ranges_from_the_fermi_level": {"−1.5 to 0 eV": 0.66, "−0.3 to 0 eV": 0.31, "0 to 0.3 eV": 0.44, "0 to 1.5 eV": 0.63}, "shares_at_the_fermi_level_percent": {"Mn 3d": 54, "La 5d": 20, "Si 3p": 14, "La 4f": 3, "the rest": 9}, "states_at_the_fermi_level_per_eV_per_atom_of_its_element": {"La 5d": 0.39, "La 4f": 0.069, "Mn 3d": 0.54, "Si 3p": 0.093}}, "structure": {"cell": {"a": 9.935, "b": 7.624, "c": 5.121}, "sites": [["La", "4c", 0, 0.1674, 0.25], ["Mn", "8e", 0.3038, 0, 0], ["Si", "4c", 0, 0.5797, 0.25], ["Si", "8g", 0.1949, 0.7761, 0.25]], "relaxed_in": "r²SCAN", "starting_structure": "a calculated one from the Alexandria database"}, "ground_state": {"method": "r²SCAN", "program": "our DFT code", "energy_above_hull_meV_per_atom": 65, "magnetic_order": "antiferromagnetic"}, "notes_on_the_results": {"notes": ["Within 1.5 eV of the Fermi level the density of states, per eV and atom and averaged over about 0.1 eV, is highest (0.99) at the lower end of that range. Within 1.5 eV of the Fermi level it is lowest (0.29) at −0.10 eV."]}, "run_times": {"this_property": ["Our DFT code, r²SCAN single point with density of states (24 atoms, 140 k-points, 819-point k-mesh for the density of states, spin-polarised): 2.5 min on 16 vCPUs (AMD EPYC)."]}}